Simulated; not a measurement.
{"material": "amorphous Si₆₅Al₃₀Ca₅ oxynitride with 52% N", "family": "silicate glasses and oxynitrides", "design": {"base": "Si", "second": "Ca", "second_percent": 5, "third": "Al", "third_percent": 30, "fourth": null, "fourth_percent": 0, "nitrogen": 52}, "nominal_atomic_percent": {"Al": 12.35, "Ca": 2.06, "N": 30.59, "O": 28.24, "Si": 26.76}, "method": "One cell of this glass, which learned potentials quenched from the melt and DFT then relaxed. One cell's values scatter about the glass's. Springs kept the hot anions from pairing. So fast a quench leaves more disorder than a real glass has, and the composition may really crystallise or unmix. VASP then calculated the cells in r²SCAN+rVV10 at one k-point, without spin. A cell counts as relaxed if no force is over 0.15 eV/Å. A learned potential proposes how the ions follow a strain or a field, and directions in which it slides are pinned. That can leave one cell's modulus a fifth too high. The moduli are Voigt's averages, an upper bound. Neighbours are counted within 1.32 times the cation's usual distance to its three nearest anions, and their means are over the cations. The mean bond length averages each kind of bond's median. The formation energy is from the elements' crystals and molecules, whose runs had their own cutoff and k-meshes, with no correction. The electrons' responses are plain r²SCAN's. The spectrum is of independent electrons on a finer mesh, with the empty bands raised by HSE06's shift. Tauc's line is fitted where α is 30,000 to 200,000 per cm, and no gap is given where it ends well below the cells' lowest transitions. The index is at 633 nm, from ε∞ in a finite field, with that spectrum's dispersion.", "check_against_measurements": {"summary": "Against measurements on dense films and bulk glasses of oxides and oxynitrides, this method's mean error, and its root-mean-square error in a change, were: density 1% low and 5% (45 cases); Young's modulus 18% low and 21% (29 cases); index 1% high and 3% (34 cases); dielectric constant κ 3% low and 37% (76 cases); Tauc gap 13% low and 23% (31 cases, and 1 with no value). Over amorphous materials of all sorts, they were 1% high and 2% for 50 bond lengths, and 1% high and 13% for 53 coordination numbers. No formation energy or thermal conductivity was compared.", "properties": {"density": {"bar": "met", "least_change_taken_as_resolved": "12%"}, "Young's modulus": {"bar": "missed, with an error in a change of 21% (23% among films), against a bar of 11% and 64% for predicting no change", "least_change_taken_as_resolved": "26%"}, "refractive index": {"bar": "missed, with an error in a change of 4.1% among films, against a bar of 3.5% and 19% for predicting no change", "least_change_taken_as_resolved": "7%"}, "dielectric constant κ": {"bar": "missed, with an error in a change of 37% (45% among films), against a bar of 15% and 90% for predicting no change", "least_change_taken_as_resolved": "45%"}, "Tauc gap": {"bar": "missed, with an error in a change of 23%, against a bar of 9% and 39% for predicting no change", "least_change_taken_as_resolved": "26%"}, "mean bond length": {"bar": "missed, with an error in a change of 2.7% among films, against a bar of 2% and 22% for predicting no change", "least_change_taken_as_resolved": "4%"}, "mean coordination number": {"bar": "missed, with an error in a change of 13% (15% among films), against a bar of 10% and 69% for predicting no change", "least_change_taken_as_resolved": "17%"}}}, "atoms_in_the_cell": {"Al": 12, "Ca": 2, "N": 30, "O": 27, "Si": 26}, "density_g_per_cm3": 2.989, "youngs_modulus_gpa": 182.496, "mean_coordination": 4.275, "mean_bond_length_angstrom": 1.821, "formation_energy_ev_per_atom": -1.992, "static_dielectric_constant": 10.411, "refractive_index": 1.852, "tauc_gap_ev": 5.018, "bulk_modulus_gpa": 134.699, "shear_modulus_gpa": 71.612, "electronic_dielectric_constant": 3.351, "hse06_gap_between_levels_at_gamma_ev": 4.293, "failures": [], "structure_from_the_learned_potential": {"cubic_cell_side_angstrom": 10.346, "positions_angstrom": {"Al": [[5.385, 10.059, 9.741], [0.726, 3.686, 0.253], [2.132, 3.103, 7.852], [2.312, 1.347, 9.924], [4.769, 3.519, 5.131], [7.701, 1.026, 8.26], [0.518, 6.494, 0.226], [4.025, 9.565, 4.363], [5.685, 4.781, 2.314], [5.679, 4.952, 9.646], [4.213, 0.948, 1.549], [8.84, 5.23, 8.381]], "Ca": [[2.231, 5.538, 3.224], [5.452, 8.17, 1.894]], "N": [[2.766, 2.048, 1.353], [8.168, 3.141, 4.274], [0.443, 4.284, 4.692], [7.366, 1.713, 6.554], [8.73, 4.105, 6.897], [2.3, 7.331, 7.033], [1.294, 1.694, 3.824], [5.419, 9.842, 5.579], [1.934, 5.295, 0.48], [6.087, 8.452, 10.084], [8.003, 8.246, 2.987], [6.443, 7.232, 4.891], [1.813, 9.777, 2.081], [1.328, 10.094, 9.727], [10.164, 9.67, 3.769], [9.66, 4.942, 10.077], [4.816, 5.498, 0.914], [3.754, 10.231, 0.108], [5.856, 0.698, 8.32], [10.218, 5.967, 7.356], [9.117, 9.694, 0.674], [4.377, 6.342, 8.891], [0.166, 7.764, 9.284], [0.169, 1.926, 1.188], [8.138, 9.179, 5.702], [8.919, 5.835, 4.603], [0.153, 7.5, 1.804], [0.285, 8.572, 6.547], [2.332, 9.805, 5.139], [9.066, 10.111, 8.287]], "O": [[7.118, 5.733, 2.688], [5.731, 1.988, 4.457], [6.222, 4.163, 5.856], [4.802, 5.171, 3.811], [4.66, 2.192, 6.531], [6.102, 3.026, 2.328], [2.953, 7.701, 0.614], [4.065, 7.712, 3.977], [10.137, 0.695, 5.925], [8.087, 1.8, 9.955], [9.394, 4.541, 2.185], [4.625, 10.2, 2.849], [1.615, 2.462, 6.376], [7.004, 5.954, 8.871], [5.764, 1.313, 0.617], [7.548, 0.478, 3.721], [4.331, 6.013, 6.111], [3.381, 2.028, 8.632], [3.076, 3.646, 4.551], [6.234, 7.986, 7.4], [8.231, 6.825, 0.769], [2.745, 4.677, 7.659], [5.594, 3.382, 8.924], [1.173, 2.713, 9.232], [7.185, 4.169, 0.495], [1.451, 7.554, 4.16], [8.0, 1.856, 1.892]], "Si": [[8.923, 8.145, 1.51], [2.413, 9.301, 0.479], [4.94, 2.101, 8.191], [1.61, 2.999, 4.884], [7.706, 6.74, 3.868], [7.146, 2.048, 3.46], [1.73, 8.308, 5.69], [5.878, 1.084, 5.97], [1.48, 1.283, 2.146], [9.118, 1.078, 0.86], [4.93, 6.548, 4.732], [0.86, 8.594, 2.914], [7.602, 3.299, 5.968], [6.005, 7.367, 8.863], [0.874, 0.34, 4.758], [8.496, 5.203, 0.957], [8.482, 9.55, 4.052], [9.767, 5.147, 5.986], [9.276, 4.332, 3.792], [9.452, 9.755, 6.677], [6.903, 2.473, 0.785], [3.409, 6.107, 7.436], [10.117, 9.443, 9.51], [6.55, 8.612, 5.953], [0.649, 7.392, 7.701], [3.421, 6.136, 0.158]]}}, "structure_relaxed_by_dft": {"cubic_cell_side_angstrom": 10.333, "positions_angstrom": {"Al": [[5.388, 10.043, 9.729], [0.709, 3.683, 0.259], [2.118, 3.1, 7.851], [2.324, 1.335, 9.903], [4.76, 3.515, 5.123], [7.689, 1.027, 8.245], [0.494, 6.484, 0.237], [4.019, 9.545, 4.356], [5.679, 4.772, 2.305], [5.682, 4.944, 9.638], [4.218, 0.938, 1.544], [8.83, 5.228, 8.37]], "Ca": [[2.213, 5.547, 3.217], [5.455, 8.149, 1.899]], "N": [[2.769, 2.04, 1.339], [8.152, 3.145, 4.259], [0.443, 4.281, 4.688], [7.362, 1.705, 6.533], [8.72, 4.108, 6.89], [2.306, 7.318, 7.028], [1.301, 1.696, 3.818], [5.408, 9.827, 5.57], [1.918, 5.285, 0.487], [6.093, 8.439, 10.086], [7.993, 8.239, 2.983], [6.434, 7.218, 4.889], [1.798, 9.776, 2.067], [1.331, 10.077, 9.707], [10.155, 9.658, 3.774], [9.636, 4.934, 10.062], [4.803, 5.485, 0.91], [3.753, 10.208, 0.097], [5.847, 0.692, 8.298], [10.217, 5.962, 7.353], [9.1, 9.691, 0.669], [4.382, 6.337, 8.881], [0.165, 7.754, 9.279], [0.156, 1.943, 1.201], [8.13, 9.157, 5.695], [8.918, 5.834, 4.59], [0.151, 7.494, 1.812], [0.298, 8.574, 6.558], [2.336, 9.795, 5.133], [9.046, 10.096, 8.277]], "O": [[7.113, 5.726, 2.675], [5.718, 1.987, 4.443], [6.217, 4.158, 5.841], [4.805, 5.161, 3.797], [4.658, 2.19, 6.524], [6.085, 3.017, 2.31], [2.955, 7.685, 0.634], [4.053, 7.694, 3.987], [10.122, 0.7, 5.917], [8.073, 1.81, 9.931], [9.384, 4.528, 2.173], [4.617, 10.166, 2.834], [1.619, 2.457, 6.371], [7.008, 5.949, 8.859], [5.756, 1.296, 0.602], [7.546, 0.48, 3.711], [4.324, 5.973, 6.103], [3.371, 2.023, 8.615], [3.071, 3.66, 4.551], [6.215, 7.985, 7.396], [8.23, 6.828, 0.764], [2.732, 4.676, 7.679], [5.59, 3.367, 8.932], [1.169, 2.703, 9.235], [7.165, 4.171, 0.495], [1.449, 7.541, 4.164], [7.976, 1.853, 1.878]], "Si": [[8.911, 8.146, 1.509], [2.412, 9.284, 0.477], [4.93, 2.091, 8.188], [1.609, 3.0, 4.88], [7.698, 6.737, 3.866], [7.134, 2.048, 3.448], [1.737, 8.303, 5.692], [5.871, 1.077, 5.958], [1.48, 1.291, 2.139], [9.105, 1.083, 0.861], [4.924, 6.525, 4.731], [0.863, 8.588, 2.915], [7.599, 3.294, 5.96], [6.0, 7.361, 8.857], [0.881, 0.345, 4.757], [8.475, 5.203, 0.957], [8.475, 9.54, 4.048], [9.761, 5.149, 5.979], [9.267, 4.328, 3.782], [9.437, 9.745, 6.668], [6.881, 2.474, 0.764], [3.414, 6.096, 7.433], [10.106, 9.434, 9.49], [6.538, 8.602, 5.945], [0.657, 7.385, 7.7], [3.406, 6.12, 0.161]]}}, "run_times": ["melt and quench on the learned potential PET-MAD-S 1.6 (with VASP's single points, to correct its pressure), 6 runs (97 to 102 atoms): 4,993 to 6,360 s each on 4 vCPUs (Intel Xeon).", "r²SCAN+rVV10 relaxation in VASP, 6 runs (97 to 102 atoms): 208 to 379 s each on 16 vCPUs (AMD EPYC, Intel Xeon).", "r²SCAN response to a field in VASP, 4 runs (97 to 102 atoms): 486 to 1,050 s each on 16 vCPUs (AMD EPYC, Intel Xeon).", "r²SCAN+rVV10 force constants in VASP, 4 runs (97 to 102 atoms): 422 to 599 s each on 16 vCPUs (AMD EPYC).", "r²SCAN+rVV10 elastic constants in VASP, 6 runs (97 to 102 atoms): 570 to 903 s each on 16 vCPUs (AMD EPYC, Intel Xeon).", "HSE06 levels in VASP, 4 runs (97 to 102 atoms): 101 to 252 s each on 16 vCPUs (AMD EPYC, Intel Xeon).", "r²SCAN optical spectrum in VASP, 4 runs (97 to 102 atoms): 428 to 534 s each on 16 vCPUs (AMD EPYC, Intel Xeon)."]}